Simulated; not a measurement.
{"formula": "Tl2PtNp3O12", "space_group": "R-3m", "property": "magnetic ground state among collinear orders", "method": {"name": "r²SCAN", "program": "dft", "known_error": "On compounds of Ce, Yb and the actinides in our tests, it told rightly whether a magnet has a net moment or is an antiferromagnet in 29 of 41, and gave moments to 30 of 43 that have no magnetic order."}, "notes": ["The moments are spins alone, and a site's is that within a sphere whose radius is about 0.4 of its atom's shortest bond.", "A label such as O1 counts that element's sites, in the structure's order.", "The values with spin–orbit coupling rest on a further run, with no atom moved and the spins started along c. All the others leave it out. A small change in an actinide's spin doesn't show that the coupling matters little.", "A partly filled 5f shell has several states in r²SCAN, and a calculation can end in one that is up to 0.1 eV per atom above the lowest, with another gap and another ranking of the magnetic orders.", "The moments on neptunium are the spins alone, without the orbital moment, which opposes the spin and is usually as large or larger. The real moments on neptunium, and their order, may be quite different, or they may vanish.", "r²SCAN puts the filled 5f levels of neptunium too high and the empty ones too low, so the real gap may be much wider than r²SCAN's, as it was by 1.5 to 2 eV in our tests of three dioxides.", "With spin–orbit coupling a gap in r²SCAN is usually too narrow, so it needn't be nearer the real one than the gap without."], "caution": "Some of these results are doubtful; see the notes after them.", "values": {"magnetic_order": "ferrimagnetic", "kind_of_order_is_decided_in_this_method": false, "net_moment_μB_per_formula_unit": 1.0, "magnetisation_T": 0.037, "site_moments_μB": {"Np": [0.99, -1.0], "O1": [0.04, -0.04], "O2": [0.0, -0.06]}, "with_spin_orbit": {"sizes_of_spin_moments_μB": {"Np": 0.92}, "net_spin_moment_μB_per_formula_unit": 0.95}, "without_it_on_the_same_k_points": {"sizes_of_spin_moments_μB": {"Np": 0.99}, "net_spin_moment_μB_per_formula_unit": 1.0}, "list_of_orders": [{"order": "the ground state's order (spins opposed in 2/3 of the Np–Np pairs at 3.91 Å, 2/3 at 6.35 Å and 2/3 at 6.76 Å)", "energy_meV_per_magnetic_atom": -7.2}, {"order": "spins opposed in 2/3 of the Np–Np pairs at 3.91 Å, 2/3 at 6.35 Å and 1/3 at 6.76 Å", "energy_meV_per_magnetic_atom": -7.0}, {"order": "spins opposed in 2/3 of the Np–Np pairs at 3.91 Å, 1/3 at 6.35 Å and 2/3 at 6.76 Å", "energy_meV_per_magnetic_atom": -6.8}, {"order": "spins opposed in 2/3 of the Np–Np pairs at 3.91 Å, 1/3 at 6.35 Å and 1/3 at 6.76 Å", "energy_meV_per_magnetic_atom": -6.8}, {"order": "parallel spins", "energy_meV_per_magnetic_atom": 0}]}, "structure": {"cell": {"a": 7.814, "c": 17.8}, "sites": [["Tl", "6c", 0, 0, 0.3441], ["Pt", "3a", 0, 0, 0], ["Np", "9d", 0.5, 0, 0.5], ["O", "18h", 0.123, 0.877, 0.94], ["O", "18h", 0.1241, 0.8759, 0.1959]], "relaxed_in": "r²SCAN", "starting_structure": "a calculated one from the Alexandria database"}, "ground_state": {"method": "r²SCAN", "program": "dft", "energy_above_hull_meV_per_atom": 80}, "notes_on_the_results": {"notes": ["By their coarse meshes of k-points, the list's energies can be several meV off.", "The magnetic order is undecided, since the lowest states are too close to rank with confidence. One of them has opposed spins and no net moment, and the values are for another. Spins are opposed in 2/3 of the Np–Np pairs at 3.91 Å.", "This is the lowest state found from seven collinear starts. The list's distances and energies, per Np, are from rougher runs with fewer k-points, on the structure relaxed from parallel spins. With the two compared states relaxed and with the full k-points, this state lies 7.3 meV per Np below parallel spins. The gap depends on the order: in r²SCAN and on the same k-points, another state, with opposed spins and no net moment, has a gap that is 0.07 eV wider. The list leaves out further states, from +0.3 up."]}}